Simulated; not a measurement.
{"formula": "Sr3TeSe2", "space_group": "Immm", "property": "refractive index and optical absorption", "method": {"name": "r²SCAN+rVV10 by independent particles, moved to HSE06's gap, without excitons, local fields, phonons or spin–orbit coupling", "program": "dft", "known_error": "In our tests on 54 crystals with direct gaps over 1.2 eV, it missed the refractive index measured below the gap by 3% on average, while Abbe numbers were about a quarter too high, and absorption near the edge was often only half the measured."}, "notes": ["If p, d or f levels of Te form a band edge, spin–orbit coupling mixes them, which can shrink the spread between polarisations.", "The onsets share the error of HSE06's gap. In our tests on 150 semiconductors to which it gave 1 to 4 eV, HSE06 missed the measured gap by 0.3 eV on average, and was up to about 1 eV too narrow in ionic ones.", "Coordinates of k are in the reciprocal axes of the conventional cell.", "The remaining notes are on the crystal's structure and ground state.", "The gap in r²SCAN+rVV10 is typically 20 to 30% too narrow, by our tests.", "With spin–orbit coupling a gap in r²SCAN+rVV10 is usually too narrow, so it needn't be nearer the real one than the gap without."], "caution": "Some of these results are doubtful; see the notes after them.", "structure": {"cell": {"a": 4.504, "b": 6.409, "c": 13.557}, "sites": [["Sr", "2a", 0, 0, 0], ["Sr", "4i", 0, 0, 0.3231], ["Te", "2d", 0.5, 0, 0.5], ["Se", "4j", 0.5, 0, 0.1651]], "relaxed_in": "r²SCAN+rVV10", "starting_structure": "a calculated one from the Alexandria database"}, "values": {"refractive_index_at_long_wavelengths": 2.23, "electronic_permittivity": 4.99, "refractive_index_at_589_nm": 2.36, "birefringence_at_long_wavelengths": 0.003, "birefringence_at_589_nm": 0.005, "abbe_number": 12, "onset_of_direct_absorption_at_1_per_μm_eV": 3.2, "onset_above_band_gap_eV": 0.54, "onset_of_direct_absorption_at_10_per_μm_eV": 3.58, "direct_absorption_at_589_nm_per_μm": 0, "efficiency_of_an_ideal_solar_cell_0.5_μm_thick_by_direct_absorption_percent": 2.3}, "ground_state": {"method": "r²SCAN+rVV10", "program": "dft", "energy_above_hull_meV_per_atom": 22, "magnetic_order": "none"}, "notes_on_the_results": {"notes": ["Every transition is moved up by 0.43 eV, which makes the least direct gap 3.11 eV, as in HSE06. The band gap in HSE06 is 2.67 eV, and without phonons nothing is absorbed between the two.", "The transition across r²SCAN+rVV10's least direct gap, at the zone-boundary point k = (0, 0, 1), is allowed: its Kane energy 2|p|²/m is 1.19 eV, as a mean over polarisations (3.6 along a, 0.00 along b and 0.00 along c).", "Some polarisation reaches 1 per μm at 3.12 eV, and at 3.46 eV all of them do, a spread of 0.34 eV. By axis, it is first reached at 3.12 eV along a, 3.46 eV along b and 3.37 eV along c.", "Up to 10 eV, the mean ε₂, smoothed by 0.1 eV, has a peak of 7.7 at 6.2 eV.", "Sunlight (AM1.5G) offers 4.3 mA/cm² above the band gap of 2.67 eV, of which a film 500 nm thick on a mirror, with no reflection at its front, absorbs 1.1 by direct transitions. With only the radiative loss of a perfect absorber with that gap, a film's efficiency would be 2.3%. With so indirect a gap a real film also absorbs with a phonon's help, as silicon does, and could be far more efficient.", "Spin–orbit coupling, which is left out, narrows the least direct gap by 0.17 eV, and may move the onsets by as much.", "The remaining notes are on the crystal's structure and ground state.", "Another structure of this formula, one from OQMD in space group P-3m1, lies 7 meV per atom below the crystal."]}, "run_times": {"this_property": ["HSE06 single point with band energies, 2 runs (6 atoms, 48 k-points): 9 s (bands at 2 k-points) and 9 s (bands at 1 k-point) on 16 vCPUs (AMD EPYC).", "r²SCAN+rVV10 single point with independent-particle optics (6 atoms, 72 k-points, 89 bands, k·p interpolation between the k-points): 32 s on 4 vCPUs (AMD EPYC).", "r²SCAN+rVV10 single point with independent-particle optics (6 atoms, 72 k-points, 1 k-point for the optics, 30 empty bands): 16 s on 4 vCPUs (AMD EPYC).", "Together these used 8.0 vCPU-minutes."]}}